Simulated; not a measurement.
{"step": "MoO2Br2* → MoO2Br* + Br*", "face": "tetragonal MoSi₂(110)", "about": "Part of a network of reactions for the thermal atomic layer deposition of MoSi2 on itself. The slab was cut from the crystal at rev-vdW-DF2's lattice (a = 3.215, c = 7.867 Å), and is 6.8 Å thick, with its lowest 50% of atoms held and Mo and Si outermost. In rev-vdW-DF2 its surface energy is 8% above that of the lowest face that was tried, (112), at chemical potentials midway between those of the film's equilibria with its two neighbouring solids. In rev-vdW-DF2's tests of this slab with Cl, CO and an adatom, a finer k-mesh than the energies' moved an energy of adsorption by up to 0.005 eV (0.2%), a wider cell (where the site was the same) by 0.007 eV (0.3%), and more held layers by 0.04 eV (2.1%), where the percentages are of those energies' mean size. The film is taken to be this form of the crystal, though it may grow in another, or be amorphous.", "method": "Plane-wave PAW DFT in our DFT code. rev-vdW-DF2 made the structures and vibrations, from starts that learned potentials proposed, and r²SCAN+rVV10, optB88-vdW and RPBE are single points on those structures. optB88-vdW is close kin to rev-vdW-DF2, so their agreement shows little, and RPBE has no dispersion, so it binds large fragments too weakly. A star marks what is adsorbed. Each fragment is alone in its cell on a clean face, where a film that grows is crowded and rough. Energies are electronic, with no zero-point energy unless they say so. The slab is Mo28Si56, with its lowest 42 atoms held, in a cell of 1.25 nm² by 22.5 Å, with a dipole correction. Its k-mesh is 2×2 shifted for structures and 3×3 for energies, which are extrapolated from a Gaussian smearing of 0.2 eV. Each energy had a search for lower electronic states. rev-vdW-DF2's also tested for a magnet, and the other methods have spin only where it found one. Wavenumbers are with the slab held still, so by the reduced mass the stretch of a bond to one of its atoms is too low, by up to about half where that atom is much the lighter. Reactants and products are each at their lowest found, and apart, from runs that aren't among those timed here. For a metal complex that any cycle doses, a whole silane, H2, O2, O3 and N2O, that is only among the forms in which it lands from the gas. Free molecules and solids were relaxed in rev-vdW-DF2 too, in cells and meshes of their own, and each method has one cutoff for them and the slab. Atoms count as bonded within 1.22 times the sum of their covalent radii plus 0.1 Å, and hollows of different stacking aren't told apart.", "search": "The learned potential PET-MAD began 18 scans and 40 guesses with the bonds half made, and refined the lowest, which it also tried at 24 other places. Another learned potential climbed from 32 copies of the lowest tops. DFT tried 3 of the lowest paths, and a lower one may exist. Moves between sites and conformers are taken to be faster than the step. One calculator jumped between all these structures, which is the likely cause of any warning on its trajectory's energy.", "known_errors": ["Against 15 barriers of small molecules on Ru, Rh, Ir and NiAl, derived from measurements (three are those of functionals that match molecular beams, one of them RPBE), the mean absolute error was 0.41 eV (46% of the mean size) in rev-vdW-DF2, 0.50 (55%) in r²SCAN+rVV10, 0.35 (39%) in optB88-vdW and 0.16 (18%) in RPBE. On average rev-vdW-DF2 put the 7 from the gas 0.56 eV (77%) too low, the 5 splittings on the surface 0.29 eV (31%) too low and the 3 recombinations 0.28 eV (22%) too high. In rev-vdW-DF2, 29 differences between them of over 0.2 eV (0.87 on average) were 58% off, and 86% had the right sign. So rev-vdW-DF2 missed our pass mark (0.2 eV and 25%, with differences under 50% off and 85% right in sign). RPBE met it. Trends between faces are barely tested. No measured case had a halogen, a precursor or a large ligand, or was on Mo or a silicide.", "In all 26 whole reactions that were checked against tabulated enthalpies (of metal halides, carbonyls and RuO₄), all four methods put the way from the gaseous precursor to the film too far uphill, by a mean 1.6 to 1.9 eV a molecule (47% to 57% of the mean size). Their spread doesn't show this error, and how it's shared among the steps is unknown.", "A random 162 steps were searched again on PET-MAD alone, about three times as hard and from another seed. In rev-vdW-DF2 its top was over 0.1 eV lower (about 14% of a typical barrier) in 24, and that much higher in 11. Only 10 of the lower ones were converged saddles that lead to the products, and those were at most 0.5 eV lower.", "As a test of the program alone, VASP made r²SCAN+rVV10 single points on the same structures for 1099 steps of smaller fragments without spin. Its barriers differed from our DFT code's by a mean 0.004 eV (0.6% of their mean size), and by at most 0.03."], "outcome": "The top is a saddle that was converged on DFT's forces, with a negative curvature along its mode. DFT relaxations from its two sides gave the structures before and after it. Those could stop at 0.05 eV/Å, so either may be a shelf and no true minimum.", "top_above_the_reactants_eV": {"rev-vdW-DF2": 0.2, "r²SCAN+rVV10": 0.3, "optB88-vdW": 0.21, "RPBE": 0.19, "range": "0.11 eV, 49% of their mean size (0.10 eV without RPBE)"}, "top_above_the_free_molecule_eV": {"rev-vdW-DF2": -3.77, "r²SCAN+rVV10": -3.91, "optB88-vdW": -3.77, "RPBE": -1.95, "range": "1.96 eV, 59% of their mean size (0.14 eV without RPBE)", "signs": "agree"}, "reaction_energy_eV": {"rev-vdW-DF2": 0.05, "r²SCAN+rVV10": 0.15, "optB88-vdW": 0.06, "RPBE": -0.06, "range": "0.21 eV, of values near zero (0.10 eV without RPBE)", "signs": "differ, but only by RPBE's"}, "rates": {"about": "By transition-state theory, at kT/h over the highest in free energy of the top and the two sides, with no tunnelling, diffusion or count of equivalent paths. Where two fragments meet, a constant is per site, and is to be multiplied by both coverages. The adsorbate's atoms vibrate harmonically on a rigid slab, with imaginary modes and those under 50 cm⁻¹ raised to that, which understates the entropy of what is loosely bound.", "°C": [200, 300, 400], "forward": {"rev-vdW-DF2_zero_point_change_to_the_top_eV": -0.03, "rev-vdW-DF2_prefactor_over_the_top_at_300_°C_per_s": "7.9e+12", "log10_rate_constant_per_s": {"rev-vdW-DF2": [11.0, 11.4, 11.6], "r²SCAN+rVV10": [10.0, 10.5, 10.9], "optB88-vdW": [10.9, 11.3, 11.5], "RPBE": [11.1, 11.4, 11.7], "range": [1.1, 0.9, 0.8], "range_without_RPBE": [1.0, 0.9, 0.7]}}, "backward": {"rev-vdW-DF2_zero_point_change_to_the_top_eV": 0.0, "rev-vdW-DF2_prefactor_over_the_top_at_300_°C_per_s": "1.0e+12", "log10_rate_constant_per_s": {"rev-vdW-DF2": [10.4, 10.7, 10.9], "r²SCAN+rVV10": [10.5, 10.8, 10.9], "optB88-vdW": [10.4, 10.6, 10.9], "RPBE": [9.3, 9.8, 10.1], "range": [1.2, 1.0, 0.8], "range_without_RPBE": [0.1, 0.2, 0.0]}}, "from_the_gas": {"about": "Of an ideal gas that is trapped at every collision, and then either leaves or takes this step, on 15 sites a nm².", "collisions_per_site_and_s_at_10_Pa": [4800.0, 4300.0, 4000.0], "log10_chance_per_collision": {"rev-vdW-DF2": [0.0, 0.0, 0.0], "r²SCAN+rVV10": [0.0, 0.0, 0.0], "optB88-vdW": [0.0, 0.0, 0.0], "RPBE": [0.0, 0.0, 0.0], "range": [0.0, 0.0, 0.0], "range_without_RPBE": [0.0, 0.0, 0.0]}}}, "in_rev-vdW-DF2": {"apart": {"MoO2Br2*": "Mo to 2 Mo and 2 Si; Br to 1 Mo (×2); O to 1 Si; O to 1 Mo", "MoO2Br*": "Mo to 2 Mo and 2 Si; Br to 1 Mo; O to 1 Mo (×2)", "Br*": "Br to 1 Mo"}, "along_the_path": {"before": {"eV_against_the_top_on_the_structures_mesh": -0.17, "parting_Mo1–Br2_Å": 2.66, "bonded": "Mo to 2 Mo and 2 Si; Br to 1 Mo (×2); O to 1 Mo (×2)"}, "top": {"eV_against_the_top_on_the_structures_mesh": 0.0, "parting_Mo1–Br2_Å": 3.48, "bonded": "Mo to 2 Mo and 2 Si; Br to 1 Mo (×2); O to 1 Mo (×2)"}, "after": {"eV_against_the_top_on_the_structures_mesh": -0.04, "parting_Mo1–Br2_Å": 4.15, "bonded": "Mo to 2 Mo and 2 Si; Br to 1 Mo (×2); O to 1 Mo (×2)"}}, "at_the_top": {"bonds_to_the_slab_Å": {"Mo1–Si(s)": [2.41, 2.59], "Mo1–Mo(s)": [2.93, 2.94], "Br2–Mo(s)": [2.62], "Br3–Mo(s)": [2.96], "O4–Mo(s)": [2.1], "O5–Mo(s)": [2.1]}, "own_bonds_Å": {"Mo1–Br3": 2.57, "Mo1–O4": 1.85, "Mo1–O5": 1.85}, "bader_charge_e": -1.55, "bader_charges_e": {"Mo1": 1.3, "Br2": -0.48, "Br3": -0.44, "O4": -0.97, "O5": -0.97}, "work_function_eV": {"clean": 4.45, "with_it": 5.05}, "d_band_centre_of_the_bonded_atoms_when_clean_eV": -0.11, "largest_move_of_a_slab_atom_Å": 0.18, "wavenumbers_cm-1": "42i 52 57 74 99 144 150 185 199 200 226 322 375 658 679", "structure_Å": "Mo1 0.00 0.00 1.94; Br2 -3.37 0.67 2.50; Br3 2.44 -0.48 2.57; O4 -0.20 1.83 2.08; O5 -0.86 -1.63 2.07; Si(s) 1.20 -0.23 -0.14; Si(s) -1.48 0.29 -0.16; Mo(s) -0.61 -2.17 0.06; Mo(s) 0.24 2.24 0.06; Mo(s) -3.97 0.77 -0.04; Mo(s) 3.68 -0.71 -0.11"}}, "doubts": ["Some of these results are doubtful; see the notes after them."], "notes_on_the_results": {"doubts": ["On PET-MAD the molecule broke as it landed in 30 of 112 tries, so it probably also has a faster way to split than this one."]}, "run_times": ["a search for a fragment's poses with the learned potential PET-MAD (89 atoms): 1,295 s on 16 vCPUs (AMD EPYC).", "a search for a step's saddles with the learned potential PET-MAD (89 atoms): 792 s on 16 vCPUs (Intel Xeon).", "rev-vdW-DF2 search for a saddle and its ends in our DFT code, with the learned potential PET-MAD choosing the steps (89 atoms): 1,095 s on 16 vCPUs (AMD EPYC).", "rev-vdW-DF2 relaxation of a slab in our DFT code (84 atoms): 23 s on 16 vCPUs (AMD EPYC).", "rev-vdW-DF2 single point on a slab in our DFT code, with a search for lower electronic states, 3 runs (84 to 89 atoms): 35 to 378 s each on 16 vCPUs (AMD EPYC, Intel Xeon).", "r²SCAN+rVV10 single point on a slab in our DFT code, with a search for lower electronic states, 2 runs (84 to 89 atoms): 251 to 393 s each on 16 vCPUs (Intel Xeon).", "optB88-vdW single point on a slab in our DFT code, with a search for lower electronic states, 2 runs (84 to 89 atoms): 63 to 77 s each on 16 vCPUs (Intel Xeon).", "RPBE single point on a slab in our DFT code, with a search for lower electronic states, 2 runs (84 to 89 atoms): 68 to 101 s each on 16 vCPUs (Intel Xeon).", "searches for saddles and their ends with a learned potential, and not DFT (89 atoms): 19 s on one shared H100.", "rev-vdW-DF2 force constants of an adsorbate by finite differences in our DFT code (89 atoms): 843 s on 16 vCPUs (Intel Xeon)."]}